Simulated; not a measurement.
{"formula": "Ca2SeAt2", "space_group": "R-3m", "property": "refractive index and optical absorption", "method": {"name": "r²SCAN with spin–orbit coupling, by independent particles, with the shift that would give HSE06's gap without the coupling, and without excitons, local fields or phonons", "program": "dft", "known_error": "In our tests it missed 15 measured gaps of compounds of Tl, Pb or Bi by 0.4 eV on average, mostly too low, and eight refractive indices were 4% too high."}, "notes": ["Each transition is smeared by 0.1 eV, which limits how well an onset is placed.", "Local fields would lower the index and the absorption most for light polarised perpendicular to its layers. In our tests on four layered semiconductors, that index less the one within the layers was 0.2 to 0.6 too high, so a large birefringence may be half the real one, and a small one many times too small or of the wrong sign.", "The remaining notes are on the crystal's structure and ground state.", "Nearly all the compounds of At from which the hull is built are copies of like elements' compounds, so a missing competing phase is likelier than usual.", "Spin–orbit coupling, left out unless a result names it, is strong in At. In our r²SCAN tests it raised four astatides' formation energies by 0.2 eV per At atom, lowered KAtF₄'s by as much, and narrowed the astatides' gaps by up to 0.9 eV.", "The gap in r²SCAN+rVV10 is typically 20 to 30% too narrow, by our tests.", "With spin–orbit coupling a gap in r²SCAN+rVV10 is usually too narrow, so it needn't be nearer the real one than the gap without."], "caution": "Some of these results are doubtful; see the notes after them.", "structure": {"cell": {"a": 4.354, "c": 32.192}, "sites": [["Ca", "6c", 0, 0, 0.3846], ["Se", "3a", 0, 0, 0], ["At", "6c", 0, 0, 0.2211]], "relaxed_in": "r²SCAN+rVV10", "starting_structure": "a guess, made by putting other elements into another crystal's structure, with its cell estimated from like compounds, by learned potentials and a fit to DFT's volumes"}, "values": {"refractive_index_at_long_wavelengths": 2.21, "electronic_permittivity": 4.9, "refractive_index_at_589_nm": 2.35, "birefringence_at_long_wavelengths": 0.005, "birefringence_at_589_nm": 0.007, "abbe_number": null, "onset_of_direct_absorption_at_1_per_μm_eV": 3.04, "onset_above_band_gap_eV": 0.61, "onset_of_direct_absorption_at_10_per_μm_eV": 3.43, "direct_absorption_at_589_nm_per_μm": 0, "efficiency_of_an_ideal_solar_cell_0.5_μm_thick_by_direct_absorption_percent": 3.1}, "ground_state": {"method": "r²SCAN+rVV10", "program": "dft", "energy_above_hull_meV_per_atom": 22, "magnetic_order": "none"}, "notes_on_the_results": {"notes": ["Every transition is moved up by 0.30 eV, which without the coupling would make the least direct gap 3.73 eV, as in HSE06. The coupling narrows r²SCAN's least direct gap by 0.70 eV, to 2.72 eV, which the shift makes 3.03 eV. It narrows r²SCAN's band gap by 0.83 eV, and the same change turns the 3.26 eV in HSE06 into 2.43 eV.", "All polarisations reach 1 per μm together, at 3.04 eV.", "Up to 10 eV, the mean ε₂, smoothed by 0.1 eV, has peaks of 6.9 at 5.2 eV and 6.8 at 6.8 eV.", "The mean index rises by 0.1224 from 656 to 486 nm, for an Abbe number of 11.0, which doesn't count, since with phonons the crystal would absorb some of that light across its indirect gap.", "Sunlight (AM1.5G) offers 7.1 mA/cm² above the band gap of 2.43 eV, of which a film 500 nm thick on a mirror, with no reflection at its front, absorbs 1.6 by direct transitions. With only the radiative loss of a perfect absorber with that gap, a film's efficiency would be 3.1%. With so indirect a gap a real film also absorbs with a phonon's help, as silicon does, and could be far more efficient.", "Without the coupling, by the same functional and shift, absorption would reach 1 per μm at 3.73 eV, which is 0.47 eV above its band gap of 3.26 eV; the spread between polarisations would be 0.13 eV; the index at 589 nm would be 2.28; the Abbe number would be 15.2; a film's efficiency would be 0.4%."]}, "run_times": {"this_property": ["r²SCAN single point, 2 runs (5 atoms): 9 s (64 k-points) and 21 s (338 k-points) on 4 vCPUs (Intel Xeon).", "r²SCAN single point with band energies, 3 runs (5 atoms, 64 k-points): from 9 s (bands at 12 k-points) to 17 s (bands at 49 k-points) on 4 vCPUs (Intel Xeon), summing to 36 s.", "HSE06 single point with band energies (5 atoms, 64 k-points, bands at 2 k-points): 23 s on 16 vCPUs (Intel Xeon).", "r²SCAN+SOC single point with band energies (5 atoms, 64 k-points, with a search for the band edges over many further k-points): 81 s on 16 vCPUs (Intel Xeon).", "r²SCAN+SOC single point with independent-particle optics (5 atoms, 121 k-points, 7,744-point k-mesh for the optics, 82 empty bands): 66 min on 16 vCPUs (Intel Xeon).", "r²SCAN single point with independent-particle optics (5 atoms, 121 k-points, 7,744-point k-mesh for the optics, 41 empty bands): 75 s on 16 vCPUs (AMD EPYC).", "r²SCAN single point with independent-particle optics (5 atoms, 100 k-points, 41 empty bands, k·p interpolation between the k-points): 3.3 min on 4 vCPUs (Intel Xeon).", "Together these used 19 vCPU-hours."]}}